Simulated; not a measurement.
{"formula": "KRuP", "space_group": "P4/nmm", "property": "band gap", "method": {"name": "HSE06, without phonons or spin–orbit coupling", "program": "dft", "known_error": "In our tests HSE06 closed several narrow gaps, of up to 0.3 eV, and an optical one of 0.75 eV. A zero can also be false where the real crystal has a lower symmetry."}, "values": {"band_gap_eV": 0.0}, "structure": {"origin_choice": 2, "cell": {"a": 4.017, "c": 10.07}, "sites": [["K", "2c", 0.25, 0.25, 0.2844], ["Ru", "2a", 0.75, 0.25, 0], ["P", "2c", 0.25, 0.25, 0.8865]], "relaxed_in": "r²SCAN+rVV10", "starting_structure": "a calculated one, made by putting other elements into a structure from the Materials Project or the Crystallography Open Database and relaxing it with the learned potential PET-OMat"}, "ground_state": {"method": "r²SCAN+rVV10", "program": "dft", "energy_above_hull_meV_per_atom": 0, "band_gap_eV": 0.0, "magnetic_order": "none"}, "run_times": {"this_property": ["HSE06 single point with band energies (6 atoms, 147 k-points, bands at 6 k-points): 23 s on 16 vCPUs (AMD EPYC)."]}}